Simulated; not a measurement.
{"formula": "PuF5", "space_group": "I4/m", "property": "orbital make-up of the electronic states", "method": {"name": "r²SCAN+rVV10, with Löwdin's projections of the states", "program": "our DFT code", "known_error": "In our tests on 61 crystals, our DFT code and VASP agreed within 0.05 eV on a centre and 1 point on a share nine times in ten, but another choice of orbitals often changes a share by 10 to 60% of itself, and typically moves a centre by 0.1 eV, or by 0.3 for an early metal's d and 0.7 for a metal's p."}, "notes": ["Our DFT code projects the states on free atoms' orbitals, made orthogonal by Löwdin's method, and our own script averages over energy, so counts and shares are approximate.", "A shell's centre is the mean energy of the middle 80% of its filled states, over all its element's atoms, and its marks are the means around their 10% and 90% points. Its count includes its share of the bonds, so a formally empty shell has one too.", "What a shell has below the lowest energy that is counted, as in the 2s bands of N, O and F, is left out, so its count can be short.", "Energies are from the valence-band top, and states are counted down to −12 eV. A shell may have gaps between its marks, so its centre is a mean and needn't be a level. Weight in a distant band can pull a mark far out, and the centre too.", "In reality the 5f states of Pu are much changed by spin–orbit coupling and by correlation, which are left out, so their figures are only a rough guide.", "The shares of the highest filled and the lowest empty state are means over any states that are degenerate with them. Those within 0.3 eV can differ, since a flatter band nearby can outweigh that state.", "The rest of the states lies in shells that aren't named, such as most elements' outer s, or in no orbital, as between the atoms. Most metals' empty p shells aren't projected on, so their neighbours' counts and shares take in part of that weight.", "The d shell of Pu is wide enough to take in part of the neighbours' states, so its weight in the filled states can be too high.", "The remaining notes are on the crystal's structure and ground state.", "A partly filled 5f shell has several states in r²SCAN, and a calculation can end in one that is up to 0.1 eV per atom above the lowest, with another gap and another ranking of the magnetic orders.", "r²SCAN puts the filled 5f levels of plutonium too high and the empty ones too low, so the real gap may be much wider than r²SCAN's, as it was by 1.5 to 2 eV in our tests of three dioxides.", "r²SCAN+rVV10 can choose the wrong magnetic order, or give one to a crystal that really has none."], "caution": "The crystal's structure or ground state is in some doubt; see the notes after the results.", "values": {"filled_shells": {"Pu 6d": {"electrons_per_atom": 1.2, "centre_eV": -3.86, "lower_mark_eV": -4.7, "upper_mark_eV": -2.8}, "Pu 5f": {"electrons_per_atom": 4.5, "centre_eV": -1.48, "lower_mark_eV": -3.6, "upper_mark_eV": -0.1}, "F 2p": {"electrons_per_atom": 5.3, "centre_eV": -2.96, "lower_mark_eV": -4.3, "upper_mark_eV": -1.8}}, "shares_within_0.3_eV_of_the_valence_band_top_percent": {"Pu 5f": 73, "F 2p": 24, "the rest": 2}, "shares_within_0.3_eV_of_the_conduction_band_bottom_percent": {"Pu 5f": 94, "F 2p": 5, "the rest": 1}, "shares_of_the_highest_filled_state_percent": {"Pu 5f": 74, "F 2p": 24, "the rest": 2}, "shares_of_the_lowest_empty_state_percent": {"Pu 5f": 95, "F 2p": 4, "the rest": 1}}, "structure": {"cell": {"a": 6.314, "c": 4.419}, "sites": [["Pu", "2a", 0, 0, 0], ["F", "2b", 0, 0, 0.5], ["F", "8h", 0.1104, 0.2974, 0]], "relaxed_in": "r²SCAN+rVV10", "starting_structure": "a calculated one, made by putting other elements into a structure from the Materials Project or the Crystallography Open Database and relaxing it with the learned potential PET-OMat"}, "ground_state": {"method": "r²SCAN+rVV10", "program": "our DFT code", "energy_above_hull_meV_per_atom": 2, "magnetic_order": "antiferromagnetic"}, "notes_on_the_results": {"notes": ["The remaining notes are on the crystal's structure and ground state.", "The ground state's moments on plutonium are the spins alone, without the orbital moments that spin–orbit coupling brings. The real moments on plutonium, and their order, may be quite different, or they may vanish."]}, "run_times": {"this_property": ["Our DFT code, r²SCAN+rVV10 single point with density of states (12 atoms, 144 k-points, 1,152-point k-mesh for the density of states, spin-polarised): 57 s on 16 vCPUs (AMD EPYC)."]}}